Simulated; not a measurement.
{"material": "amorphous SiO₂/largely crystalline HfO₂ with an oxide layer of 75% Pb and 25% Sm", "family": "dipole layers between amorphous silica and largely crystalline hafnia", "design": {"dopant": "Pb", "codopant": "Sm", "share": 25}, "added_cations_1e14_per_cm2": {"Pb": 5.44, "Sm": 1.81}, "method": "Learned potentials made this structure. NEP89 quenched the two films, and PET-MAD relaxed them, and then, with every mass set to 25 u, melted the middle of the stack at 5000 K, held it at 3200 K for 4.5 ps, cooled it to 1400 K in 9 ps and then to 100 K, and relaxed it. r²SCAN in our DFT code at 500 eV (PAW, Γ point, dipole correction) then relaxed it for up to 12 steps, towards 0.12 eV/Å. Atoms tagged 0 stayed where the potentials put them, and those tagged 2 moved as one body. The undoped stacks' and crystalline oxides' values were calculated beforehand in our DFT code, with the same PAW files. A threshold shift is the vacuum step of a blank, which is the same stack with a layer of HfO₂, less this stack's. The learned potential is poor for open 4f shells, so it melted Y in place of Sm, and only the DFT relaxation tells the two apart. There Sm is trivalent, with its 4f electrons held in the core, so their levels are left out of the gap.", "check_against_measurements": "This method missed its check: for six elements, differences between mean shifts were 0.32 V off, where 0.25 was allowed and predicting no change gives 0.44. That supports a large change's direction, and not its size. The other quantities are unchecked. No measured shift was compared for Pb. No measured shift was compared for Sm.", "limits": "There is no silicon channel, gate metal or fixed charge, and the layer was put at the interface by hand. The potentials have no explicit long-range electrostatics. PET-MAD's energies favour large dipoles more than r²SCAN's do, so it probably exaggerates differences between layers. The slab's free faces can set its gap. The melt's height is fixed by an assumed volume for each oxide, which the added thickness mostly repeats.", "note": "This is one small glass. Its step scatters from glass to glass by 0.6 to 1.2 V, depending on the layer, so only the mean of many is a prediction. A state's shares are as our DFT code divides it among the atoms, and another division would give other shares.", "caution": "Some of these results are doubtful; see the notes after them.", "zero_of_the_shifts": "The blank only adds HfO₂ to HfO₂, which should shift nothing, yet its vacuum step lies 0.26 ± 0.05 V from that of the stack with no layer, for an unknown cause. So the zero of these shifts is unsure by about that much, and those from the blank were mostly more negative than the measured ones.", "threshold_shift_of_all_cells_V": {"mean": -0.701, "standard_error": 0.072, "cells": 126, "mean_from_the_stack_with_no_layer": -0.436}, "r2SCAN": {"vacuum_step_hafnia_less_silica_eV": -1.007, "slab_gap_eV": 3.581, "highest_filled_state_shares": {"O": 0.69, "Si": 0.0, "Hf": 0.02, "Pb": 0.27, "Sm": 0.01}, "lowest_empty_state_shares": {"O": 0.46, "Si": 0.0, "Hf": 0.17, "Pb": 0.33, "Sm": 0.04}, "threshold_shift_V": 0.031, "largest_force_left_eV_per_angstrom": 0.101, "dopants": {"Pb": {"effective_coordination_number": 3.65, "oxygen_bond_angstrom": 2.371, "share_of_its_oxygens_on_Si": 0.21, "share_of_its_oxygens_on_Hf": 0.79}, "Sm": {"effective_coordination_number": 4.41, "oxygen_bond_angstrom": 2.266, "share_of_its_oxygens_on_Si": 0.3, "share_of_its_oxygens_on_Hf": 0.6}}, "Si_O_Si_bridges": 47, "oxygens_on_one_Si": 3, "O_O_bonds": 0}, "structure_from_the_learned_potentials": {"cell_angstrom": [10.5, 10.5, 30.0], "elements": "O O O O O O Si O Si Si Si O O O O O Si Si Si O O O O O O Si Si Si O O O Si O O O O Si O O O O Si O O O O Si Si O O Si Si O O Si O O O O O Si Si Si Si O O O Si O O O Si O O Hf O O Hf O Hf O O O Hf O Hf O O O O Hf O Hf Hf Hf Hf O O O O O O Hf O O O Hf O Hf O O O O Hf O O Hf Hf O O O Hf O O Hf O Hf O O O Hf Hf O O O Hf Hf O O O O Hf O O O O O Pb Pb Pb O Pb O Sm Pb Sm O Pb O O O", "tags": "10111001101101000101001001100010000101111001000010001111001111100101010121112212222122111221211121121122211112112222121221122112211122122111222111111111111111111", "positions_angstrom": [[7.748, 2.594, 10.047], [5.072, 6.774, 6.675], [5.528, 6.103, 10.172], [8.236, 4.394, 11.978], [1.319, 8.174, 12.136], [7.881, 7.636, 6.338], [1.552, 8.604, 6.68], [6.056, 8.568, 10.978], [4.021, 5.504, 10.056], [4.148, 9.952, 6.512], [8.392, 0.134, 11.84], [3.058, 6.33, 11.057], [2.979, 3.093, 6.582], [3.672, 2.107, 12.594], [3.766, 5.393, 8.404], [9.77, 1.144, 8.769], [4.413, 2.364, 6.813], [5.879, 9.05, 12.517], [8.202, 1.289, 9.173], [4.082, 3.997, 10.723], [1.189, 4.68, 8.164], [5.832, 3.13, 6.505], [1.962, 0.159, 12.35], [2.469, 7.542, 7.544], [9.342, 5.638, 5.616], [1.456, 6.584, 11.662], [3.513, 0.58, 12.07], [9.357, 4.074, 6.063], [6.7, 7.83, 8.529], [0.802, 9.751, 7.544], [0.975, 6.658, 10.054], [0.252, 5.694, 9.025], [4.373, 0.968, 5.965], [9.897, 6.681, 8.024], [2.63, 5.498, 6.082], [7.994, 6.761, 10.704], [3.447, 0.871, 8.966], [8.343, 1.711, 12.399], [0.722, 9.853, 10.118], [6.06, 2.999, 12.155], [10.247, 6.104, 12.103], [7.42, 2.819, 6.785], [1.883, 1.278, 8.783], [4.229, 4.565, 13.368], [0.444, 3.66, 5.975], [4.423, 2.023, 8.402], [1.805, 4.212, 6.707], [0.62, 0.262, 8.783], [5.887, 7.845, 13.526], [3.784, 10.035, 8.105], [9.432, 7.019, 6.484], [6.34, 7.835, 6.952], [4.615, 10.075, 12.716], [9.682, 4.828, 9.888], [6.584, 7.315, 10.077], [1.866, 5.845, 13.18], [8.34, 2.939, 5.377], [7.462, 1.465, 7.718], [3.337, 6.099, 15.434], [3.799, 0.559, 10.49], [4.495, 3.454, 12.196], [9.033, 5.583, 11.168], [2.893, 5.113, 14.204], [3.541, 6.37, 7.13], [8.438, 3.956, 7.461], [7.987, 0.073, 10.266], [2.795, 9.296, 5.807], [7.571, 2.978, 11.61], [5.598, 9.187, 6.387], [9.835, 10.024, 12.254], [0.24, 7.899, 5.941], [0.856, 9.647, 11.705], [7.783, 3.093, 22.605], [8.856, 9.696, 15.985], [1.456, 3.243, 20.577], [3.021, 9.275, 18.244], [7.782, 10.094, 22.605], [3.944, 1.339, 23.102], [2.257, 3.798, 14.939], [1.279, 6.588, 24.197], [7.826, 1.341, 24.562], [10.311, 6.59, 22.803], [10.31, 3.09, 22.805], [4.74, 10.251, 17.143], [2.573, 4.839, 24.573], [1.279, 3.088, 24.198], [10.35, 3.021, 19.605], [6.312, 0.852, 16.411], [9.171, 1.16, 20.994], [7.826, 4.841, 24.56], [6.533, 3.088, 24.192], [5.052, 3.361, 17.894], [9.196, 4.839, 23.089], [4.642, 3.154, 19.99], [9.247, 5.425, 17.319], [10.285, 10.015, 20.457], [0.133, 1.339, 24.618], [8.473, 6.874, 18.887], [9.253, 8.32, 21.024], [5.387, 1.338, 24.623], [4.805, 0.441, 19.056], [6.47, 3.841, 20.322], [1.279, 10.088, 24.198], [0.132, 4.84, 24.619], [2.533, 6.592, 22.616], [8.191, 3.974, 18.227], [10.134, 6.582, 20.168], [8.95, 4.991, 20.935], [8.422, 3.022, 20.181], [10.309, 10.088, 22.806], [1.451, 0.57, 20.156], [3.92, 1.52, 21.016], [5.057, 10.089, 22.81], [6.533, 6.588, 24.191], [2.574, 1.342, 24.574], [5.386, 8.338, 24.623], [2.757, 6.637, 20.386], [9.196, 1.339, 23.09], [3.401, 1.105, 16.545], [2.531, 3.093, 22.614], [7.784, 6.592, 22.604], [6.844, 2.624, 17.338], [2.706, 3.15, 19.08], [2.574, 8.341, 24.571], [3.946, 8.338, 23.1], [1.062, 8.192, 16.191], [2.781, 7.622, 16.975], [5.386, 4.838, 24.622], [7.825, 8.34, 24.559], [7.703, 2.952, 15.625], [3.223, 10.144, 20.112], [8.284, 8.565, 17.535], [0.132, 8.337, 24.62], [5.057, 3.088, 22.81], [1.203, 7.987, 20.269], [6.533, 10.087, 24.192], [9.197, 8.338, 23.089], [3.221, 6.411, 18.491], [6.469, 9.042, 17.984], [7.431, 1.629, 19.013], [5.058, 6.588, 22.808], [3.944, 4.838, 23.101], [2.531, 10.095, 22.615], [3.918, 4.82, 20.912], [1.226, 5.218, 20.716], [4.402, 8.49, 16.143], [10.219, 5.077, 15.621], [6.773, 6.144, 20.482], [0.051, 3.433, 14.11], [5.696, 6.749, 15.341], [9.516, 9.72, 18.685], [10.129, 7.235, 14.632], [0.28, 5.989, 18.358], [8.068, 0.94, 14.897], [6.782, 10.224, 20.071], [3.092, 3.107, 16.902], [8.357, 6.948, 16.292], [0.528, 0.034, 16.653], [7.264, 9.985, 12.824], [3.87, 8.347, 20.923], [10.152, 1.504, 15.142]]}, "structure_after_r2SCAN": {"cell_angstrom": [10.5, 10.5, 30.0], "elements": "O O O O O O Si O Si Si Si O O O O O Si Si Si O O O O O O Si Si Si O O O Si O O O O Si O O O O Si O O O O Si Si O O Si Si O O Si O O O O O Si Si Si Si O O O Si O O O Si O O Hf O O Hf O Hf O O O Hf O Hf O O O O Hf O Hf Hf Hf Hf O O O O O O Hf O O O Hf O Hf O O O O Hf O O Hf Hf O O O Hf O O Hf O Hf O O O Hf Hf O O O Hf Hf O O O O Hf O O O O O Pb Pb Pb O Pb O Sm Pb Sm O Pb O O O", "tags": "10111001101101000101001001100010000101111001000010001111001111100101010121112212222122111221211121121122211112112222121221122112211122122111222111111111111111111", "positions_angstrom": [[7.751, 2.604, 10.018], [5.072, 6.774, 6.675], [5.555, 6.048, 10.157], [8.228, 4.396, 11.957], [1.322, 8.18, 12.112], [7.881, 7.636, 6.338], [1.552, 8.604, 6.68], [6.008, 8.54, 10.935], [4.03, 5.493, 10.048], [4.148, 9.952, 6.512], [8.38, 0.116, 11.794], [3.083, 6.36, 11.018], [2.979, 3.093, 6.582], [3.703, 2.073, 12.58], [3.766, 5.393, 8.404], [9.77, 1.144, 8.769], [4.413, 2.364, 6.813], [5.864, 9.013, 12.48], [8.202, 1.289, 9.173], [4.043, 3.976, 10.693], [1.189, 4.68, 8.164], [5.832, 3.13, 6.505], [1.954, 0.163, 12.339], [2.469, 7.542, 7.544], [9.342, 5.638, 5.616], [1.472, 6.595, 11.631], [3.513, 0.552, 12.061], [9.357, 4.074, 6.063], [6.7, 7.83, 8.529], [0.802, 9.751, 7.544], [0.995, 6.659, 10.027], [0.252, 5.694, 9.025], [4.373, 0.968, 5.965], [9.897, 6.681, 8.024], [2.63, 5.498, 6.082], [7.993, 6.766, 10.691], [3.447, 0.871, 8.966], [8.335, 1.695, 12.337], [0.718, 9.851, 10.111], [6.058, 2.991, 12.096], [10.25, 6.113, 12.056], [7.42, 2.819, 6.785], [1.883, 1.278, 8.783], [4.24, 4.549, 13.307], [0.444, 3.66, 5.975], [4.423, 2.023, 8.402], [1.805, 4.212, 6.707], [0.62, 0.262, 8.783], [5.932, 7.807, 13.479], [3.784, 10.035, 8.105], [9.432, 7.019, 6.484], [6.34, 7.835, 6.952], [4.591, 10.019, 12.7], [9.679, 4.826, 9.872], [6.574, 7.29, 10.065], [1.875, 5.83, 13.106], [8.34, 2.939, 5.377], [7.462, 1.465, 7.718], [3.298, 5.945, 15.387], [3.803, 0.541, 10.482], [4.494, 3.426, 12.151], [9.028, 5.583, 11.15], [2.867, 5.042, 14.109], [3.541, 6.37, 7.13], [8.438, 3.956, 7.461], [7.973, 0.052, 10.225], [2.795, 9.296, 5.807], [7.571, 2.979, 11.58], [5.598, 9.187, 6.387], [9.823, 10.027, 12.236], [0.24, 7.899, 5.941], [0.851, 9.65, 11.697], [7.736, 2.904, 22.465], [8.895, 9.549, 15.873], [1.372, 3.065, 20.472], [3.02, 9.123, 18.108], [7.735, 9.905, 22.465], [3.897, 1.15, 22.962], [2.202, 3.694, 14.719], [1.232, 6.399, 24.057], [7.78, 1.152, 24.422], [10.264, 6.401, 22.663], [10.263, 2.901, 22.665], [4.718, 10.112, 16.994], [2.527, 4.65, 24.433], [1.232, 2.899, 24.058], [10.294, 2.843, 19.464], [6.285, 0.754, 16.318], [9.141, 0.972, 20.859], [7.779, 4.652, 24.42], [6.486, 2.899, 24.052], [4.967, 3.225, 17.79], [9.149, 4.65, 22.949], [4.577, 2.963, 19.871], [9.148, 5.24, 17.134], [10.249, 9.82, 20.332], [0.086, 1.15, 24.478], [8.442, 6.721, 18.717], [9.221, 8.125, 20.882], [5.34, 1.149, 24.483], [4.767, 0.32, 18.901], [6.413, 3.639, 20.187], [1.232, 9.899, 24.058], [0.085, 4.651, 24.479], [2.486, 6.403, 22.476], [8.124, 3.847, 18.156], [10.1, 6.382, 19.996], [8.904, 4.816, 20.797], [8.38, 2.836, 20.061], [10.262, 9.899, 22.666], [1.419, 0.363, 20.009], [3.891, 1.314, 20.894], [5.01, 9.9, 22.67], [6.486, 6.398, 24.051], [2.527, 1.153, 24.434], [5.339, 8.148, 24.483], [2.731, 6.452, 20.255], [9.15, 1.15, 22.95], [3.365, 0.92, 16.336], [2.484, 2.904, 22.474], [7.737, 6.404, 22.464], [6.771, 2.521, 17.268], [2.642, 2.95, 19.005], [2.527, 8.152, 24.431], [3.899, 8.149, 22.96], [1.046, 8.025, 16.112], [2.779, 7.469, 16.861], [5.339, 4.649, 24.482], [7.778, 8.151, 24.419], [7.652, 2.953, 15.593], [3.201, 9.975, 19.975], [8.263, 8.416, 17.405], [0.085, 8.148, 24.48], [5.01, 2.9, 22.67], [1.157, 7.769, 20.083], [6.486, 9.898, 24.052], [9.15, 8.15, 22.949], [3.182, 6.232, 18.361], [6.455, 8.91, 17.829], [7.421, 1.453, 18.876], [5.011, 6.399, 22.668], [3.897, 4.649, 22.961], [2.484, 9.906, 22.475], [3.878, 4.649, 20.782], [1.18, 5.038, 20.574], [4.392, 8.342, 16.003], [10.16, 4.973, 15.445], [6.733, 5.95, 20.321], [0.036, 3.337, 13.971], [5.71, 6.609, 15.23], [9.503, 9.554, 18.554], [10.081, 7.177, 14.548], [0.194, 5.726, 18.183], [8.08, 0.886, 14.832], [6.735, 10.056, 19.927], [2.959, 2.957, 16.765], [8.265, 6.809, 16.131], [0.536, -0.117, 16.604], [7.241, 9.959, 12.746], [3.826, 8.166, 20.781], [10.187, 1.517, 15.202]]}, "notes_on_the_results": {"known_limit": "Where our DFT code holds a lanthanide's 4f shell in the core, it uses pslibrary's PAW files with an added f projector. That projector was set by agreement with VASP, so a repeat in VASP isn't wholly independent. "}, "run_times": ["melt and quench of 2 cells with the learned potential PET-MAD, 64 runs (161 atoms): 2,015 to 6,331 s each on 4 vCPUs (AMD EPYC, Intel Xeon).", "r²SCAN relaxation in our DFT code, 127 runs (161 atoms): 126 to 974 s each on 16 vCPUs (AMD EPYC, Intel Xeon).", "HSE06 single point in our DFT code, 4 runs (161 atoms): 677 to 1,255 s each on 16 vCPUs (AMD EPYC, Intel Xeon)."]}